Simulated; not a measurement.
{"formula": "NbCoSn", "space_group": "F-43m", "property": "second-order optical susceptibility", "method": {"name": "r²SCAN perturbation theory to third order, for the electrons at low frequency with the ions held", "program": "The DFT code, with our own scripts for the figures over directions", "known_error": "In our tests on CdTe, ZnGeP₂, GaAs and ZnO, whose gaps in r²SCAN are under 1.5 eV, the largest entries were 1.2, 1.2, 1.35 and 3.2 times those measured with infrared light (ZnO's by Zu et al., arXiv:2304.14532), and a smaller entry was far rougher."}, "notes": ["The response has local fields but no excitons, and keeps r²SCAN's own gap, which is about 1.2 eV on its k-mesh, though a mesh can miss the band edges.", "d is half of χ⁽²⁾, in Voigt's notation with x, y and z along a, b and c. Symmetry, and Kleinman's at low frequency, gives the entries that aren't listed, and all change sign in the inverted crystal.", "A powder's d is Kurtz and Perry's root mean square over orientations, which ignores phase matching. The largest d is a size, without its sign.", "A direction in square brackets is a lattice vector's.", "The values leave out spin–orbit coupling.", "The remaining notes are on the crystal's structure and ground state.", "In an intermetallic compound, boride, carbide or silicide of a transition metal, the gap in r²SCAN can be too wide as well as too narrow."], "caution": "The crystal's structure or ground state is in some doubt; see the notes after the results.", "values": {"powder_d_pm_per_V": 99.8, "largest_d_with_pump_and_harmonic_polarised_alike_pm_per_V": 136, "light_polarised_for_that_d": "along [111]", "d_pm_per_V": {"d14": 118}, "refractive_index": 4.682, "miller_ratio_pm_per_V": 0.011}, "structure": {"cell": {"a": 5.93}, "sites": [["Nb", "4a", 0, 0, 0], ["Co", "4c", 0.25, 0.25, 0.25], ["Sn", "4b", 0.5, 0.5, 0.5]], "relaxed_in": "r²SCAN", "starting_structure": "a calculated one from the Materials Project"}, "ground_state": {"method": "r²SCAN", "program": "dft", "energy_above_hull_meV_per_atom": 0, "magnetic_order": "none"}, "notes_on_the_results": {"notes": ["Miller's ratio is the powder's d over the cube of the mean linear susceptibility. The run bounds its own numerical error at 0.22 pm/V in an entry of d.", "The remaining notes are on the crystal's structure and ground state.", "Learned potentials relaxed some other structures of this formula and put them higher, and DFT didn't calculate them, so one may still be lower."]}, "run_times": {"this_property": ["r²SCAN DFPT Raman tensors and χ⁽²⁾ with their ground state (3 atoms, 6×6×6 k-mesh, 10×10×10 k-mesh for the density and further k-points of its own for the field's response): 34 s on 16 vCPUs (AMD EPYC)."]}}